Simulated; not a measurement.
{"formula": "CuMnSbO6", "space_group": "P4_2nm", "property": "magnetic ground state among collinear orders", "method": {"name": "r²SCAN+U (U = 3 eV on Cu and 1.7 eV on Mn)", "program": "dft", "known_error": "On oxides and halides with a U in our tests, it told rightly whether a magnet has a net moment or is an antiferromagnet in 158 of 184, missed measured ordered moments by 0.3 μB on average, and gave an order to 10 of 11 that really have none. Its competing phases and elements may have used one too. Put on one zero, their energies agreed within 0.13 meV per atom in nine of ten, but about one magnetic run in fifty ended in another state."}, "notes": ["The moments are spins alone, and a site's is that within a sphere whose radius is about 0.4 of its atom's shortest bond.", "A label such as O1 counts that element's sites, in the structure's order.", "The values with spin–orbit coupling rest on a further run, with no atom moved and the spins started along c. All the others leave it out.", "In our tests on ten oxides and oxychlorides of divalent Cu, the gap in r²SCAN with a U missed measured ones by 0.4 eV on average, and was from 1.0 too narrow to 0.4 too wide.", "Where Cu is beyond divalent, the gap and the moments can be false: r²SCAN with a U gave both to LaCuO₃, whose films are paramagnetic metals (Wang et al., arXiv:2504.07369, 2025)."], "caution": "Some of these results are doubtful; see the notes after them.", "structure": {"cell": {"a": 4.518, "c": 8.989}, "sites": [["Cu", "2a", 0, 0, 0], ["Mn", "2a", 0, 0, 0.332], ["Sb", "2a", 0, 0, 0.6674], ["O", "4c", 0.1894, 0.1894, 0.1717], ["O", "4c", 0.1918, 0.1918, 0.495], ["O", "4c", 0.2014, 0.2014, 0.8332]], "relaxed_in": "r²SCAN+U (U = 3 eV on Cu and 1.7 eV on Mn)", "starting_structure": "a calculated one from the Alexandria database"}, "values": {"magnetic_order": "antiferromagnetic", "kind_of_order_is_decided_in_this_method": true, "net_moment_μB_per_formula_unit": 0.0, "site_moments_μB": {"Cu": [1.03, -1.03], "Mn": [2.59, -2.59], "O1": [0.12, -0.12], "O2": [0.09, -0.09], "O3": [0.11, -0.11]}, "with_spin_orbit": {"sizes_of_spin_moments_μB": {"Cu": 1.03, "Mn": 2.59}}, "without_it_on_the_same_k_points": {"sizes_of_spin_moments_μB": {"Cu": 1.03, "Mn": 2.59}}, "list_of_orders": [{"order": "spins opposed in all of the Cu–Mn pairs at 2.99 Å, half at 3.53 Å, half of the Cu–Cu pairs at 4.52 Å and all of the Cu–Mn pairs at 6.00 Å", "energy_meV_per_magnetic_atom": -24}, {"order": "the ground state's order (spins opposed in all of the Cu–Mn pairs at 2.99 Å, half at 3.53 Å, half of the Cu–Cu pairs at 4.52 Å and none of the Cu–Mn pairs at 6.00 Å)", "energy_meV_per_magnetic_atom": -24}, {"order": "spins opposed in none of the Cu–Mn pairs at 2.99 Å, half at 3.53 Å, half of the Cu–Cu pairs at 4.52 Å and all of the Cu–Mn pairs at 6.00 Å", "energy_meV_per_magnetic_atom": -17.1}, {"order": "Cu opposed to Mn (spins opposed in all of the Cu–Mn pairs at 2.99 Å, all at 3.53 Å, none of the Cu–Cu pairs at 4.52 Å and all of the Cu–Mn pairs at 6.00 Å)", "energy_meV_per_magnetic_atom": -4.9}, {"order": "parallel spins", "energy_meV_per_magnetic_atom": 0}]}, "ground_state": {"method": "r²SCAN+U", "program": "dft", "energy_above_hull_meV_per_atom": 61}, "notes_on_the_results": {"notes": ["By their coarse meshes of k-points, the list's energies can be several meV off.", "Spins are opposed in all of the Cu–Mn pairs at 2.98 Å and in half at 3.53 Å. The spins form (101) layers 1.3 to 2.7 Å apart, two up and two down.", "This is the lowest state found from 20 collinear starts. The list's distances and energies, per Cu or Mn atom, are from rougher runs with fewer k-points, on the structure relaxed from parallel spins. With the two compared states relaxed and with the full k-points, this state lies 26 meV per Cu or Mn atom below parallel spins. The list leaves out further states, from −16.9 up. In the list, the states at −4.9 and 0 are metals.", "In its magnetic order, a distortion shifts atoms by up to 0.02 Å, which is averaged out in the structure that is given."]}}